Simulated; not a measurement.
{"material": "amorphous C₆₄Si₃₆ at 2.152 g/cm³", "family": "covalent amorphous films", "design": {"base": "Si", "second": "C", "second_percent": 64, "third": null, "third_percent": 0, "fourth": null, "fourth_percent": 0, "packing": 79}, "nominal_atomic_percent": {"C": 64.0, "Si": 36.0}, "method": "One cell of this glass, which learned potentials quenched from the melt and DFT then relaxed. One cell's values scatter about the glass's. Springs hindered gas molecules from forming while it was hot, and where there is Si they also hinder any O from bonding to C or H. The density is an input. So fast a quench leaves far more dangling bonds than a real film has, and the composition may really crystallise or unmix. VASP then calculated the cells in r²SCAN+rVV10 at one k-point, without spin. A cell counts as relaxed if no force is over 0.15 eV/Å. A learned potential proposes how the ions follow a strain or a field, and directions in which it slides are pinned. That can leave one cell's modulus a fifth too high. The moduli are Voigt's averages, an upper bound. Neighbours are counted within 0.4 Å of the sum of their covalent radii but not across four-membered rings, and their means are over the atoms other than hydrogen. The mean bond length averages each kind of bond's median, and leaves out bonds to hydrogen. The formation energy is from the elements' crystals and molecules, whose runs had their own cutoff and k-meshes, with no correction. The electrons' responses are plain r²SCAN's. The spectrum is of independent electrons on a finer mesh, with the empty bands raised by HSE06's shift. The index is at 633 nm, from ε∞ in a finite field, with that spectrum's dispersion. A defect's absorption can pull a cell's index below √ε∞.", "check_against_measurements": {"summary": "Against measurements on deposited films, at their measured densities, this method's mean error, and its root-mean-square error in a change, were: Young's modulus 15% high and 31% (9 cases, and 4 with no value); index 31% high and 76% (10 cases, and 7 with no value); dielectric constant κ 4% low and 23% (13 cases, and 1 with no value). Over amorphous materials of all sorts, they were 1% high and 2% for 50 bond lengths, and 1% high and 13% for 53 coordination numbers. The index did no better than predicting no change. No formation energy or thermal conductivity was compared.", "properties": {"Young's modulus": {"bar": "missed, with an error in a change of 31%, against a bar of 22% and 143% for predicting no change", "least_change_taken_as_resolved": "37%"}, "dielectric constant κ": {"bar": "missed, with an error in a change of 23%, against a bar of 15% and 40% for predicting no change", "least_change_taken_as_resolved": "27%"}, "mean bond length": {"bar": "missed, with an error in a change of 2.7% among films, against a bar of 2% and 22% for predicting no change", "least_change_taken_as_resolved": "4%"}, "mean coordination number": {"bar": "missed, with an error in a change of 13% (15% among films), against a bar of 10% and 69% for predicting no change", "least_change_taken_as_resolved": "17%"}}, "failed": {"refractive index": "an error in a change of 76%, against a bar of 3.5% and 18% for predicting no change"}}, "atoms_in_the_cell": {"C": 64, "Si": 36}, "density_g_per_cm3": 2.152, "youngs_modulus_gpa": 147.007, "mean_coordination": 3.46, "mean_bond_length_angstrom": 1.805, "formation_energy_ev_per_atom": 0.508, "pressure_gpa": -2.806, "bulk_modulus_gpa": 86.765, "shear_modulus_gpa": 60.367, "failures": [], "structure_from_the_learned_potential": {"cubic_cell_side_angstrom": 11.115, "positions_angstrom": {"C": [[8.304, 1.26, 10.624], [2.765, 1.435, 3.92], [10.545, 4.298, 10.094], [7.874, 7.336, 1.064], [2.355, 1.128, 2.478], [6.593, 5.4, 5.312], [1.212, 4.36, 8.449], [2.57, 8.66, 5.578], [9.948, 5.272, 10.935], [0.75, 6.309, 10.14], [10.508, 3.481, 3.361], [4.583, 8.915, 3.327], [6.614, 7.963, 1.325], [7.977, 8.507, 6.022], [0.034, 2.808, 2.34], [4.473, 9.414, 8.376], [4.557, 9.984, 1.02], [8.756, 4.978, 0.418], [2.333, 5.654, 4.672], [10.515, 4.888, 3.63], [11.065, 7.318, 6.187], [0.57, 4.92, 9.553], [5.55, 7.161, 1.929], [4.582, 7.571, 2.91], [2.949, 0.702, 9.623], [7.862, 5.923, 0.943], [5.635, 5.738, 1.848], [4.999, 3.426, 2.555], [3.184, 9.457, 0.457], [8.528, 3.001, 5.56], [8.799, 2.613, 10.712], [8.731, 8.577, 4.85], [9.463, 0.925, 8.511], [10.233, 2.11, 8.76], [8.742, 9.749, 3.91], [10.681, 6.481, 11.024], [1.546, 4.78, 1.859], [2.044, 5.047, 7.573], [0.456, 7.635, 3.341], [6.473, 1.486, 1.928], [2.792, 1.217, 10.864], [6.74, 5.162, 1.306], [10.601, 7.65, 7.436], [7.544, 0.196, 6.218], [2.28, 6.485, 7.678], [8.503, 0.468, 9.48], [0.767, 2.932, 5.96], [9.534, 5.594, 4.315], [2.292, 8.328, 0.819], [10.369, 7.65, 0.678], [4.844, 9.984, 2.48], [2.333, 0.291, 6.59], [4.601, 4.869, 2.416], [1.015, 3.531, 1.576], [1.94, 8.973, 8.75], [6.969, 3.76, 1.119], [9.892, 2.998, 9.842], [9.112, 8.107, 1.105], [5.442, 5.717, 5.019], [8.201, 3.645, 0.422], [6.121, 2.859, 1.826], [5.851, 9.657, 8.116], [10.958, 0.921, 4.361], [11.027, 10.32, 1.897]], "Si": [[10.247, 2.553, 4.913], [7.361, 9.84, 9.274], [4.715, 2.449, 6.273], [6.45, 9.595, 6.375], [0.65, 2.732, 7.822], [3.778, 0.431, 5.35], [6.339, 9.611, 0.484], [1.424, 1.329, 5.247], [2.165, 4.206, 5.916], [3.09, 0.073, 1.142], [3.433, 7.585, 8.759], [3.206, 4.849, 1.028], [4.395, 2.34, 3.919], [0.619, 8.635, 1.561], [0.985, 5.819, 3.267], [4.035, 5.986, 3.866], [5.625, 0.452, 3.153], [4.358, 9.298, 5.118], [7.122, 1.978, 6.038], [2.631, 1.48, 7.982], [10.105, 7.335, 4.577], [2.608, 9.668, 7.164], [2.5, 2.558, 0.97], [1.12, 9.057, 4.363], [0.409, 0.87, 2.555], [8.941, 8.611, 7.631], [7.369, 10.878, 4.436], [2.519, 6.817, 10.937], [7.621, 0.42, 1.028], [1.862, 6.995, 5.957], [10.35, 10.439, 4.927], [3.186, 9.944, 9.713], [9.262, 10.894, 7.006], [8.219, 4.685, 5.138], [0.901, 7.491, 8.644], [9.244, 9.839, 2.02]]}}, "structure_relaxed_by_dft": {"cubic_cell_side_angstrom": 11.115, "positions_angstrom": {"C": [[8.297, 1.251, 10.643], [2.742, 1.443, 3.942], [10.556, 4.286, 10.107], [7.884, 7.345, 1.091], [2.364, 1.157, 2.477], [6.538, 5.418, 5.249], [1.188, 4.383, 8.42], [2.582, 8.711, 5.53], [9.965, 5.262, 10.931], [0.765, 6.3, 10.123], [10.492, 3.468, 3.362], [4.52, 8.906, 3.28], [6.619, 7.962, 1.343], [7.984, 8.528, 5.993], [0.027, 2.823, 2.333], [4.454, 9.436, 8.328], [4.582, 10.012, 1.013], [8.781, 4.972, 0.459], [2.293, 5.683, 4.629], [10.511, 4.895, 3.621], [11.068, 7.315, 6.142], [0.581, 4.917, 9.551], [5.552, 7.149, 1.937], [4.516, 7.557, 2.839], [2.956, 0.703, 9.63], [7.907, 5.915, 1.023], [5.675, 5.719, 1.915], [5.042, 3.417, 2.642], [3.193, 9.449, 0.472], [8.462, 2.99, 5.532], [8.819, 2.597, 10.744], [8.726, 8.589, 4.81], [9.448, 0.917, 8.514], [10.24, 2.091, 8.772], [8.764, 9.785, 3.876], [10.691, 6.489, 10.993], [1.557, 4.813, 1.835], [1.975, 5.084, 7.512], [0.427, 7.645, 3.287], [6.532, 1.45, 2.055], [2.802, 1.235, 10.875], [6.813, 5.145, 1.439], [10.603, 7.666, 7.406], [7.587, 0.178, 6.24], [2.297, 6.51, 7.641], [8.479, 0.469, 9.481], [0.692, 2.928, 5.965], [9.5, 5.586, 4.26], [2.33, 8.289, 0.814], [10.371, 7.667, 0.631], [4.822, 9.986, 2.475], [2.307, 0.308, 6.599], [4.619, 4.837, 2.436], [1.025, 3.557, 1.569], [1.967, 8.962, 8.742], [7.039, 3.739, 1.241], [9.903, 2.976, 9.863], [9.118, 8.126, 1.077], [5.387, 5.79, 5.018], [8.242, 3.628, 0.484], [6.197, 2.836, 1.961], [5.855, 9.728, 8.1], [10.917, 0.899, 4.37], [11.09, 10.32, 1.909]], "Si": [[10.193, 2.536, 4.918], [7.316, 9.846, 9.284], [4.738, 2.346, 6.346], [6.469, 9.63, 6.375], [0.661, 2.712, 7.842], [3.781, 0.414, 5.336], [6.36, 9.621, 0.471], [1.387, 1.329, 5.263], [2.013, 4.264, 5.87], [3.108, 0.07, 1.15], [3.434, 7.607, 8.739], [3.229, 4.835, 1.014], [4.372, 2.369, 4.005], [0.642, 8.603, 1.557], [0.973, 5.847, 3.245], [3.993, 5.995, 3.837], [5.581, 0.421, 3.246], [4.362, 9.286, 5.075], [7.099, 1.93, 6.054], [2.646, 1.497, 7.989], [10.091, 7.334, 4.55], [2.662, 9.679, 7.17], [2.512, 2.588, 0.961], [1.112, 9.094, 4.294], [0.425, 0.888, 2.563], [8.898, 8.481, 7.645], [7.429, 10.941, 4.422], [2.588, 6.793, 10.875], [7.646, 0.396, 1.06], [1.867, 7.041, 5.928], [10.347, 10.39, 4.926], [3.195, 9.952, 9.715], [9.261, 10.829, 7.033], [8.134, 4.653, 5.021], [0.903, 7.49, 8.613], [9.268, 9.86, 2.01]]}}, "run_times": ["melt and quenches on learned NEPs in LAMMPS, and an anneal on PET-MAD-S 1.6, 6 runs (100 atoms): 2,375 to 4,227 s each on 4 vCPUs (AMD EPYC, Intel Xeon).", "r²SCAN+rVV10 relaxation in VASP, 5 runs (100 atoms): 275 to 1,174 s each on 16 vCPUs (AMD EPYC, Intel Xeon).", "r²SCAN response to a field in VASP, 2 runs (100 atoms): 1,627 to 1,936 s each on 16 vCPUs (AMD EPYC).", "a step, with no result, 2 runs: 8,304 to 9,721 s each on 16 vCPUs (AMD EPYC).", "r²SCAN+rVV10 force constants in VASP (100 atoms): 788 s on 16 vCPUs (Intel Xeon).", "r²SCAN+rVV10 elastic constants in VASP, 5 runs (100 atoms): 887 to 1,320 s each on 16 vCPUs (AMD EPYC, Intel Xeon).", "HSE06 levels in VASP, 3 runs (100 atoms): 72 to 142 s each on 16 vCPUs (AMD EPYC, Intel Xeon).", "r²SCAN optical spectrum in VASP, 3 runs (100 atoms): 331 to 810 s each on 16 vCPUs (AMD EPYC, Intel Xeon).", "r²SCAN response to a field in VASP, with no result: 42 s on 16 vCPUs (AMD EPYC)."]}